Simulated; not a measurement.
{"material": "amorphous SiO₂/largely crystalline HfO₂ with an oxide layer of 75% Gd and 25% Sr", "family": "dipole layers between amorphous silica and largely crystalline hafnia", "design": {"dopant": "Sr", "codopant": "Gd", "share": 75}, "added_cations_1e14_per_cm2": {"Gd": 5.44, "Sr": 1.81}, "method": "Learned potentials made this structure. NEP89 quenched the two films, and PET-MAD relaxed them, and then, with every mass set to 25 u, melted the middle of the stack at 5000 K, held it at 3200 K for 4.5 ps, cooled it to 1400 K in 9 ps and then to 100 K, and relaxed it. r²SCAN in VASP at 420 eV (PAW, Γ point, dipole correction) then relaxed it for up to 12 steps, towards 0.12 eV/Å. Atoms tagged 0 stayed where the potentials put them, and those tagged 2 moved as one body. A threshold shift is the vacuum step of a blank, which is the same stack with a layer of HfO₂, less this stack's. The learned potential is poor for open 4f shells, so it melted Y in place of Gd, and only the DFT relaxation tells the two apart. There Gd is trivalent, with its 4f electrons held in the core, so their levels are left out of the gap. Our DFT code has no PAW file of Eu, Gd or Yb with 4f in the core, so VASP calculated these cells. The undoped ones are our DFT code's.", "check_against_measurements": "This method missed its check: for six elements, differences between mean shifts were 0.32 V off, where 0.25 was allowed and predicting no change gives 0.44. That supports a large change's direction, and not its size. The other quantities are unchecked. Measured with Gd alone, in other stacks: about −0.35 V from a cap of unknown dose, though +0.11 V without the gate's silicon overlayer (Caraveo-Frescas et al., Applied Physics Letters, 2012). Measured with Sr alone, in other stacks: the most negative of five caps of unknown dose (Kirsch et al., Applied Physics Letters, 2008), whose shifts were 0.25 to 0.6 V in size (Sivasubramani et al., VLSI Symposium 2007).", "limits": "There is no silicon channel, gate metal or fixed charge, and the layer was put at the interface by hand. The potentials have no explicit long-range electrostatics. PET-MAD's energies favour large dipoles more than r²SCAN's do, so it probably exaggerates differences between layers. The slab's free faces can set its gap. The melt's height is fixed by an assumed volume for each oxide, which the added thickness mostly repeats.", "note": "This is one small glass. Its step scatters from glass to glass by 0.6 to 1.2 V, depending on the layer, so only the mean of many is a prediction. A state's shares are of its weight inside VASP's PAW spheres, and another division would give other shares.", "zero_of_the_shifts": "The blank only adds HfO₂ to HfO₂, which should shift nothing, yet its vacuum step lies 0.26 ± 0.05 V from that of the stack with no layer, for an unknown cause. So the zero of these shifts is unsure by about that much, and those from the blank were mostly more negative than the measured ones.", "threshold_shift_of_all_cells_V": {"mean": -0.618, "standard_error": 0.074, "cells": 128, "mean_from_the_stack_with_no_layer": -0.353}, "r2SCAN": {"vacuum_step_hafnia_less_silica_eV": -1.246, "slab_gap_eV": 3.77, "highest_filled_state_shares": {"O": 0.96, "Si": 0.02, "Hf": 0.0, "Gd": 0.0, "Sr": 0.02}, "lowest_empty_state_shares": {"O": 0.13, "Si": 0.0, "Hf": 0.86, "Gd": 0.0, "Sr": 0.0}, "threshold_shift_V": -0.399, "largest_force_left_eV_per_angstrom": 1.08, "dopants": {"Gd": {"effective_coordination_number": 5.51, "oxygen_bond_angstrom": 2.294, "share_of_its_oxygens_on_Si": 0.5, "share_of_its_oxygens_on_Hf": 0.5}, "Sr": {"effective_coordination_number": 5.64, "oxygen_bond_angstrom": 2.614, "share_of_its_oxygens_on_Si": 0.75, "share_of_its_oxygens_on_Hf": 0.42}}, "Si_O_Si_bridges": 41, "oxygens_on_one_Si": 14, "O_O_bonds": 0}, "structure_from_the_learned_potentials": {"cell_angstrom": [10.5, 10.5, 29.0], "elements": "O O O O O O Si Si Si O O O Si O Si Si Si Si O O O O O Si O O O Si O O Si O O O Si O O O Si O O Si O O O O O Si Si O Si O O O O O Si O O Si O Si O Si Si Si O O Si O O O O Hf Hf O Hf Hf O O Hf O O O Hf O O O O O O O Hf O Hf O O O O O Hf Hf O O O Hf Hf Hf O Hf O Hf O O O Hf O Hf O O O O O Hf O O O O O Hf O O Hf O Hf O O O Hf O O Hf Hf O Gd O Gd O O O Gd Gd O O O Gd O Sr Sr O O Gd O", "tags": "1100110000001101000110000111010110110110110000010000101110000101010101111222211212222121212221212122212221121111211212122121111222121111111122121111111111111111111", "positions_angstrom": [[0.756, 5.468, 12.085], [8.203, 7.844, 15.043], [2.245, 6.961, 5.903], [9.739, 0.756, 5.117], [7.513, 5.332, 14.252], [7.606, 10.167, 9.695], [4.377, 3.445, 6.685], [8.325, 4.834, 6.465], [2.793, 5.748, 6.832], [3.972, 4.904, 6.052], [1.731, 2.239, 8.755], [9.006, 8.667, 5.444], [3.815, 9.756, 10.759], [3.967, 8.231, 10.207], [6.05, 4.673, 8.693], [8.292, 0.192, 11.099], [5.438, 9.182, 6.521], [8.047, 7.608, 6.242], [8.058, 1.578, 6.888], [3.08, 0.262, 9.76], [3.05, 6.623, 13.305], [2.16, 9.079, 7.654], [0.265, 2.458, 6.693], [9.608, 6.411, 8.476], [4.755, 3.789, 8.245], [7.028, 3.931, 9.804], [1.935, 8.942, 15.384], [10.094, 8.483, 12.33], [3.973, 8.956, 5.846], [8.828, 4.314, 11.84], [6.451, 1.424, 6.765], [6.643, 3.051, 12.364], [3.565, 6.636, 16.786], [10.213, 9.863, 7.324], [9.717, 5.681, 11.582], [1.223, 1.397, 11.298], [1.187, 9.284, 5.246], [5.399, 5.963, 9.522], [5.358, 2.327, 15.577], [9.506, 5.06, 7.578], [9.542, 5.976, 10.001], [7.314, 6.539, 15.296], [5.422, 9.258, 8.164], [1.712, 4.614, 7.303], [3.032, 2.526, 6.571], [6.487, 8.022, 6.115], [5.645, 2.652, 6.053], [3.912, 6.702, 9.645], [9.346, 2.083, 6.027], [3.34, 6.514, 8.144], [2.411, 8.58, 6.118], [6.914, 4.845, 7.312], [4.398, 2.278, 14.231], [8.411, 7.38, 7.85], [0.725, 10.027, 9.495], [9.498, 9.615, 11.319], [1.587, 0.938, 9.839], [0.404, 7.352, 8.247], [8.251, 6.157, 5.528], [1.647, 2.975, 7.326], [6.047, 0.08, 5.962], [2.002, 6.571, 12.064], [5.942, 1.275, 8.298], [7.69, 3.26, 11.144], [10.173, 9.781, 5.703], [6.094, 10.393, 9.156], [8.738, 3.546, 5.543], [5.341, 10.421, 10.613], [0.667, 8.96, 8.268], [5.659, 6.683, 15.395], [2.894, 6.056, 10.756], [5.478, 3.945, 15.931], [3.542, 9.973, 12.337], [1.987, 4.337, 22.351], [8.984, 4.331, 22.357], [0.235, 0.196, 22.059], [0.24, 6.92, 23.452], [7.161, 7.898, 19.7], [5.488, 9.222, 20.238], [7.238, 5.446, 22.072], [8.936, 10.387, 18.335], [7.238, 0.197, 22.066], [5.489, 5.777, 23.883], [0.219, 2.917, 21.868], [3.736, 1.668, 23.452], [3.577, 9.562, 18.24], [1.985, 0.528, 23.869], [10.311, 2.401, 14.38], [5.484, 2.965, 23.837], [9.016, 9.24, 20.152], [1.995, 8.22, 23.815], [3.754, 8.169, 21.864], [0.231, 1.669, 23.451], [8.9, 6.716, 19.459], [3.745, 6.922, 23.452], [5.525, 9.631, 14.465], [8.991, 8.218, 23.829], [1.443, 1.3, 16.697], [1.991, 5.781, 23.875], [1.979, 2.967, 23.818], [5.49, 9.582, 22.348], [0.238, 7.838, 19.633], [8.987, 0.522, 23.877], [3.74, 0.197, 22.057], [5.495, 8.219, 23.827], [7.025, 2.97, 19.738], [0.529, 3.002, 16.116], [5.49, 4.332, 22.36], [10.056, 9.219, 13.77], [3.794, 3.203, 19.757], [5.444, 6.942, 18.969], [5.389, 5.552, 17.287], [5.482, 0.522, 23.875], [4.882, 1.443, 16.806], [2.067, 6.872, 19.318], [7.234, 1.668, 23.459], [2.359, 1.752, 19.406], [8.986, 9.582, 22.35], [3.774, 4.479, 18.183], [8.993, 5.775, 23.881], [3.744, 2.918, 21.871], [0.313, 9.155, 18.111], [3.742, 5.444, 22.067], [1.808, 0.19, 18.283], [9.15, 3.868, 16.326], [5.479, 4.235, 20.349], [7.03, 4.34, 18.321], [8.978, 2.966, 23.835], [7.232, 2.915, 21.874], [1.988, 9.586, 22.344], [9.045, 3.809, 19.993], [0.236, 5.443, 22.066], [3.684, 8.15, 19.672], [10.439, 1.09, 19.036], [0.465, 2.863, 19.787], [7.625, 1.342, 18.667], [1.994, 4.128, 20.317], [7.251, 9.139, 18.178], [2.052, 5.559, 17.522], [7.557, 6.169, 16.889], [0.234, 8.168, 21.866], [7.242, 6.922, 23.459], [8.982, 5.069, 17.988], [7.244, 8.167, 21.869], [7.721, 9.939, 14.66], [1.146, 8.007, 11.93], [3.818, 8.118, 14.899], [0.132, 6.523, 17.425], [5.279, 1.821, 19.691], [7.462, 0.101, 12.506], [10.461, 8.4, 15.919], [5.351, 0.734, 12.953], [0.456, 3.988, 18.134], [9.23, 7.076, 12.292], [6.834, 1.756, 14.975], [8.31, 3.32, 14.274], [1.796, 4.463, 15.88], [1.379, 0.584, 13.476], [4.925, 4.74, 13.629], [9.122, 10.204, 16.366], [1.915, 9.297, 20.212], [5.578, 0.183, 18.358], [8.468, 1.832, 10.852]]}, "structure_after_r2SCAN": {"cell_angstrom": [10.5, 10.5, 29.0], "elements": "O O O O O O Si Si Si O O O Si O Si Si Si Si O O O O O Si O O O Si O O Si O O O Si O O O Si O O Si O O O O O Si Si O Si O O O O O Si O O Si O Si O Si Si Si O O Si O O O O Hf Hf O Hf Hf O O Hf O O O Hf O O O O O O O Hf O Hf O O O O O Hf Hf O O O Hf Hf Hf O Hf O Hf O O O Hf O Hf O O O O O Hf O O O O O Hf O O Hf O Hf O O O Hf O O Hf Hf O Gd O Gd O O O Gd Gd O O O Gd O Sr Sr O O Gd O", "tags": "1100110000001101000110000111010110110110110000010000101110000101010101111222211212222121212221212122212221121111211212122121111222121111111122121111111111111111111", "positions_angstrom": [[0.812, 5.327, 11.969], [8.129, 7.785, 14.676], [2.245, 6.961, 5.903], [9.739, 0.756, 5.117], [7.383, 5.317, 13.89], [7.573, 10.094, 9.592], [4.377, 3.445, 6.685], [8.325, 4.834, 6.465], [2.793, 5.748, 6.832], [3.972, 4.904, 6.052], [1.731, 2.239, 8.755], [9.006, 8.667, 5.444], [3.778, 9.713, 10.719], [3.942, 8.191, 10.177], [6.05, 4.673, 8.693], [8.294, 0.1, 10.968], [5.438, 9.182, 6.521], [8.047, 7.608, 6.242], [8.058, 1.578, 6.888], [3.065, 0.256, 9.744], [2.896, 6.74, 13.286], [2.16, 9.079, 7.654], [0.265, 2.458, 6.693], [9.608, 6.411, 8.476], [4.755, 3.789, 8.245], [7.041, 3.889, 9.734], [1.891, 9.276, 15.529], [10.159, 8.339, 12.059], [3.973, 8.956, 5.846], [8.841, 4.179, 11.74], [6.451, 1.424, 6.765], [6.591, 2.914, 12.171], [3.556, 6.727, 16.834], [10.213, 9.863, 7.324], [9.747, 5.536, 11.524], [1.179, 1.422, 11.267], [1.187, 9.284, 5.246], [5.451, 5.977, 9.506], [5.133, 2.381, 15.337], [9.506, 5.06, 7.578], [9.54, 5.908, 9.969], [7.246, 6.483, 14.974], [5.422, 9.258, 8.164], [1.712, 4.614, 7.303], [3.032, 2.526, 6.571], [6.487, 8.022, 6.115], [5.645, 2.652, 6.053], [3.954, 6.671, 9.624], [9.346, 2.083, 6.027], [3.34, 6.514, 8.144], [2.411, 8.58, 6.118], [6.914, 4.845, 7.312], [4.186, 2.293, 13.993], [8.411, 7.38, 7.85], [0.722, 10.041, 9.481], [9.413, 9.428, 11.121], [1.578, 0.947, 9.827], [0.404, 7.352, 8.247], [8.251, 6.157, 5.528], [1.647, 2.975, 7.326], [6.047, 0.08, 5.962], [2.007, 6.492, 11.946], [5.942, 1.275, 8.298], [7.711, 3.148, 11.016], [10.173, 9.781, 5.703], [6.061, 10.388, 9.136], [8.738, 3.546, 5.543], [5.31, 10.388, 10.585], [0.667, 8.96, 8.268], [5.593, 6.651, 15.179], [3.075, 5.911, 10.795], [5.523, 3.97, 15.443], [3.502, 9.895, 12.296], [2.037, 4.083, 21.611], [9.034, 4.077, 21.617], [0.285, -0.058, 21.32], [0.29, 6.667, 22.713], [7.22, 7.744, 19.029], [5.504, 9.031, 19.484], [7.288, 5.192, 21.333], [8.985, 10.22, 17.77], [7.288, -0.057, 21.326], [5.539, 5.523, 23.144], [0.269, 2.664, 21.129], [3.786, 1.414, 22.712], [3.651, 9.372, 17.443], [2.035, 0.274, 23.13], [10.169, 2.472, 13.934], [5.534, 2.711, 23.097], [9.009, 9.079, 19.501], [2.045, 7.967, 23.076], [3.804, 7.916, 21.124], [0.281, 1.415, 22.712], [8.894, 6.522, 19.002], [3.795, 6.669, 22.712], [5.408, 9.66, 14.532], [9.04, 7.964, 23.09], [1.488, 1.492, 15.954], [2.041, 5.527, 23.136], [2.028, 2.714, 23.079], [5.54, 9.329, 21.608], [0.298, 7.618, 19.031], [9.036, 0.269, 23.137], [3.789, -0.057, 21.318], [5.545, 7.965, 23.087], [7.065, 2.697, 19.089], [0.572, 3.164, 15.529], [5.54, 4.078, 21.62], [10.325, 9.056, 13.478], [3.879, 2.733, 18.978], [5.57, 6.671, 18.566], [5.449, 5.414, 16.984], [5.531, 0.268, 23.135], [4.572, 1.789, 16.728], [2.058, 6.581, 18.997], [7.284, 1.415, 22.719], [2.376, 1.413, 18.638], [9.036, 9.328, 21.61], [3.846, 4.254, 17.588], [9.043, 5.521, 23.141], [3.794, 2.664, 21.131], [0.293, 8.97, 17.562], [3.792, 5.191, 21.328], [1.799, -0.058, 17.22], [9.199, 3.978, 15.847], [5.489, 3.917, 19.611], [7.073, 4.125, 17.721], [9.027, 2.712, 23.095], [7.282, 2.662, 21.134], [2.038, 9.333, 21.604], [9.094, 3.564, 19.318], [0.286, 5.19, 21.327], [3.69, 7.923, 18.903], [10.498, 0.926, 18.169], [0.599, 2.539, 19.101], [7.659, 1.165, 17.929], [2.121, 3.824, 19.55], [7.328, 8.945, 17.43], [2.118, 5.335, 17.315], [7.59, 6.124, 16.548], [0.284, 7.914, 21.127], [7.292, 6.669, 22.719], [9.005, 4.921, 17.628], [7.294, 7.913, 21.129], [7.644, 9.872, 14.481], [1.141, 7.839, 11.484], [3.785, 8.199, 15.008], [0.177, 6.389, 17.179], [5.415, 1.445, 19.219], [7.46, 0.057, 12.375], [10.424, 8.114, 15.493], [5.286, 0.744, 12.843], [0.498, 3.83, 17.57], [9.301, 6.931, 12.248], [6.563, 1.62, 14.839], [8.09, 3.225, 14.08], [1.812, 4.684, 15.417], [1.352, 0.56, 13.444], [4.791, 4.803, 13.266], [9.331, 10.086, 15.829], [2.017, 9.047, 19.489], [5.615, -0.021, 17.644], [8.484, 1.733, 10.697]]}, "run_times": ["melt and quench of 2 cells with the learned potential PET-MAD, 64 runs (163 atoms): 2,127 to 6,183 s each on 4 vCPUs (AMD EPYC, Intel Xeon).", "r²SCAN relaxation in VASP, 128 runs (163 atoms): 764 to 6,133 s each on 16 vCPUs (AMD EPYC, Intel Xeon).", "HSE06 single point in VASP, 4 runs (163 atoms): 1,410 to 1,821 s each on 16 vCPUs (AMD EPYC, Intel Xeon)."]}